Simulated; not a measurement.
{"material": "amorphous Ge₁₃Se₅₁Te₃₆", "family": "infrared chalcogenide glasses", "design": {"base": "Se", "second": "Te", "second_percent": 36, "third": "Ge", "third_percent": 13, "fourth": null, "fourth_percent": 0}, "nominal_atomic_percent": {"Ge": 13.0, "Se": 51.0, "Te": 36.0}, "method": "One cell of this glass, which learned potentials quenched from the melt and DFT then relaxed. One cell's values scatter about the glass's. The melts were cooled under a load, which was chosen to bring six trial glasses near their measured densities. So fast a quench leaves more disorder than a real glass has, and the composition may really crystallise or unmix. VASP then calculated the cells in r²SCAN+rVV10 at one k-point, without spin. A cell counts as relaxed if no force is over 0.15 eV/Å. A learned potential proposes how the ions follow a strain or a field, and directions in which it slides are pinned. That can leave one cell's modulus a fifth too high. The moduli are Voigt's averages, an upper bound. Neighbours are counted within 0.4 Å of the sum of their covalent radii but not across four-membered rings, and their means are over the atoms. The mean bond length averages each kind of bond's median. The formation energy is from the elements' crystals and molecules, whose runs had their own cutoff and k-meshes, with no correction. The electrons' responses are plain r²SCAN's. The spectrum is of independent electrons on a finer mesh, with the empty bands raised by HSE06's shift. Tauc's line is fitted where α is 100,000 to 400,000 per cm. The index is at 1550 nm, from that spectrum alone. The index leaves out the defects' absorption, below the Tauc gap or under 0.25 eV in r²SCAN. A nearly gapless cell's index can be a fifth from the others'.", "check_against_measurements": {"summary": "Against measurements on chalcogenide films and glasses, this method's mean error, and its root-mean-square error in a change, were: density 3% low and 4% (32 cases, and 1 with no value); Young's modulus 14% low and 20% (32 cases); index 7% high and 11% (18 cases); dielectric constant κ 4% high and 24% (8 cases, and 2 with no value); Tauc gap 22% low and 29% (27 cases). Over amorphous materials of all sorts, they were 1% high and 2% for 50 bond lengths, and 1% high and 13% for 53 coordination numbers. Between like materials the Tauc gap did no better than predicting no change. There were too few cases to judge dielectric constant κ. No formation energy or thermal conductivity was compared.", "properties": {"density": {"bar": "met", "least_change_taken_as_resolved": "10%"}, "Young's modulus": {"bar": "missed, with an error in a change of 20%, against a bar of 13% and 44% for predicting no change", "least_change_taken_as_resolved": "22%"}, "refractive index": {"bar": "missed, with an error in a change of 11%, against a bar of 3.5% and 22% for predicting no change", "least_change_taken_as_resolved": "13%"}, "mean bond length": {"bar": "missed, with an error in a change of 2.7% among films, against a bar of 2% and 22% for predicting no change", "least_change_taken_as_resolved": "4%"}, "mean coordination number": {"bar": "missed, with an error in a change of 13% (15% among films), against a bar of 10% and 69% for predicting no change", "least_change_taken_as_resolved": "17%"}}, "failed": {"Tauc gap, between like materials": "an error in a change of 29%, against a bar of 9% and 24% for predicting no change"}}, "atoms_in_the_cell": {"Ge": 13, "Se": 51, "Te": 36}, "density_g_per_cm3": 4.761, "youngs_modulus_gpa": 14.108, "mean_coordination": 2.3, "mean_bond_length_angstrom": 2.51, "formation_energy_ev_per_atom": -0.021, "static_dielectric_constant": 15.131, "refractive_index": 3.106, "tauc_gap_ev": 0.95, "bulk_modulus_gpa": 11.698, "shear_modulus_gpa": 5.43, "electronic_dielectric_constant": 9.383, "hse06_gap_between_levels_at_gamma_ev": 1.391, "failures": [], "structure_from_the_learned_potential": {"cubic_cell_side_angstrom": 14.859, "positions_angstrom": {"Ge": [[12.885, 8.326, 3.502], [3.203, 1.875, 11.886], [11.032, 5.881, 5.577], [12.639, 11.925, 4.301], [5.239, 4.286, 4.853], [8.673, 6.409, 8.479], [9.251, 11.935, 14.223], [6.31, 9.852, 0.337], [5.845, 2.211, 2.268], [1.033, 0.455, 14.474], [11.011, 5.173, 2.683], [4.365, 7.755, 10.948], [6.66, 10.811, 3.715]], "Se": [[5.145, 9.756, 12.058], [2.393, 9.356, 8.534], [5.131, 9.701, 5.163], [0.213, 2.246, 6.263], [0.249, 2.415, 0.786], [10.42, 3.715, 0.861], [6.519, 8.048, 13.773], [3.629, 2.525, 5.117], [6.975, 1.028, 4.039], [14.76, 12.557, 3.374], [5.929, 5.993, 11.392], [8.116, 8.07, 6.857], [13.06, 8.585, 11.883], [10.184, 0.578, 8.726], [13.833, 1.618, 2.576], [14.384, 13.443, 14.626], [9.426, 6.459, 3.936], [13.327, 1.514, 7.669], [0.978, 1.138, 12.184], [9.924, 13.427, 12.525], [12.024, 3.999, 4.499], [9.941, 9.653, 13.99], [12.559, 6.709, 1.743], [5.857, 12.739, 2.646], [9.87, 7.318, 10.3], [0.249, 0.771, 4.426], [8.536, 11.412, 5.067], [0.384, 8.686, 3.204], [7.142, 4.188, 6.247], [3.144, 2.822, 9.673], [4.052, 6.317, 5.389], [0.512, 5.366, 3.811], [3.438, 7.404, 2.239], [7.664, 9.309, 2.219], [11.542, 10.236, 2.984], [10.38, 4.934, 7.644], [4.089, 10.568, 0.98], [3.08, 14.471, 0.401], [4.427, 8.102, 8.607], [12.211, 1.531, 12.668], [9.471, 4.353, 12.178], [4.882, 0.165, 11.844], [9.625, 12.736, 1.58], [7.982, 0.284, 9.551], [13.059, 10.974, 6.449], [6.895, 11.923, 14.137], [3.486, 3.55, 13.552], [6.025, 4.534, 2.611], [6.517, 1.567, 0.089], [12.669, 7.605, 5.787], [3.919, 11.388, 10.6]], "Te": [[7.961, 12.857, 10.728], [6.011, 3.679, 13.565], [1.799, 5.436, 6.092], [13.479, 10.256, 9.966], [13.413, 13.496, 12.288], [4.936, 13.609, 4.979], [3.761, 14.06, 7.904], [1.947, 7.333, 11.825], [3.056, 11.211, 5.065], [0.445, 10.706, 1.669], [4.998, 1.61, 8.446], [0.521, 11.773, 11.206], [2.307, 5.158, 2.056], [1.464, 5.657, 9.667], [10.751, 5.943, 13.708], [0.122, 12.601, 7.01], [12.483, 9.805, 14.026], [14.326, 14.363, 8.994], [13.71, 5.884, 8.997], [8.956, 2.544, 4.651], [6.455, 5.031, 8.991], [8.02, 9.028, 10.805], [12.911, 3.706, 10.789], [2.721, 8.62, 0.077], [11.246, 14.092, 4.727], [9.726, 1.908, 12.949], [3.628, 13.124, 12.956], [5.692, 11.99, 8.641], [3.392, 1.511, 2.75], [13.375, 5.139, 13.026], [11.65, 14.357, 1.581], [8.465, 10.18, 8.339], [10.627, 13.27, 7.459], [9.712, 1.498, 2.084], [7.547, 13.352, 6.425], [1.611, 8.936, 6.178]]}}, "structure_relaxed_by_dft": {"cubic_cell_side_angstrom": 14.942, "positions_angstrom": {"Ge": [[13.11, 8.14, 3.606], [3.24, 1.777, 11.812], [11.17, 5.781, 5.633], [12.873, 11.737, 4.509], [5.503, 4.419, 4.865], [8.852, 6.466, 8.518], [9.308, 11.742, 14.182], [6.19, 10.234, 0.386], [5.898, 2.263, 2.303], [1.253, 0.566, 14.52], [11.168, 5.014, 2.742], [4.464, 7.738, 11.045], [6.573, 10.977, 3.79]], "Se": [[5.232, 9.724, 12.179], [2.187, 9.065, 8.677], [5.211, 9.956, 5.462], [0.336, 2.248, 6.076], [0.27, 2.512, 0.635], [10.513, 3.574, 0.952], [6.421, 8.433, 13.809], [3.704, 2.935, 5.204], [6.909, 0.977, 4.078], [14.92, 12.459, 3.502], [6.114, 6.041, 11.444], [8.124, 7.991, 6.826], [13.226, 8.72, 12.188], [10.503, 0.744, 9.572], [13.926, 1.686, 2.404], [0.029, 13.511, 14.922], [9.621, 6.416, 3.941], [13.309, 1.716, 7.224], [1.018, 1.022, 12.156], [10.191, 12.822, 12.238], [12.05, 3.809, 4.594], [9.82, 9.389, 14.124], [12.825, 6.495, 1.87], [5.621, 12.794, 2.612], [10.061, 7.475, 10.279], [0.288, 0.821, 4.205], [8.574, 11.538, 4.933], [0.484, 8.631, 3.197], [7.39, 4.167, 6.264], [3.35, 2.85, 9.644], [4.442, 6.521, 5.402], [0.789, 5.425, 3.848], [3.618, 7.498, 1.988], [7.487, 9.449, 2.211], [11.709, 10.036, 3.249], [10.482, 4.892, 7.705], [3.919, 10.776, 0.955], [3.3, 14.888, 0.533], [4.466, 8.405, 8.759], [11.441, 1.553, 11.743], [9.198, 4.603, 12.443], [4.929, 0.06, 11.817], [10.028, 12.551, 1.377], [8.266, 0.373, 9.996], [13.508, 10.923, 6.678], [6.967, 12.171, 14.192], [3.415, 3.422, 13.52], [6.298, 4.575, 2.626], [6.656, 1.623, 0.143], [12.956, 7.341, 5.869], [3.125, 11.761, 10.592]], "Te": [[8.155, 12.737, 10.646], [5.93, 3.664, 13.695], [2.257, 5.485, 6.107], [12.93, 10.476, 10.341], [13.168, 13.759, 13.15], [4.407, 13.608, 4.837], [3.611, 14.413, 7.827], [2.161, 7.108, 12.036], [3.017, 11.214, 5.056], [0.367, 10.688, 1.698], [5.255, 1.574, 8.541], [14.68, 12.38, 11.184], [2.586, 5.208, 2.121], [1.579, 5.492, 9.813], [10.696, 5.987, 13.98], [0.206, 12.821, 7.179], [12.357, 9.701, 14.368], [13.965, 14.678, 8.83], [14.019, 6.47, 9.287], [8.876, 2.468, 4.734], [6.675, 5.035, 9.125], [8.125, 9.174, 10.624], [12.69, 4.385, 10.576], [2.687, 8.745, 14.856], [11.587, 13.998, 4.802], [9.456, 2.141, 13.123], [3.719, 13.044, 12.808], [4.935, 12.207, 8.861], [3.387, 1.635, 2.64], [13.168, 4.883, 13.179], [11.863, 14.318, 1.284], [8.394, 10.24, 8.128], [10.544, 13.445, 7.272], [9.912, 1.264, 2.097], [7.861, 13.484, 6.461], [1.567, 8.403, 6.308]]}}, "run_times": ["melt and quench on a learned NEP in LAMMPS, and an anneal on PET-MAD-S 1.6, 6 runs (100 atoms): 1,336 to 1,431 s each on 4 vCPUs (AMD EPYC).", "r²SCAN+rVV10 relaxation in VASP, 6 runs (100 atoms): 754 to 2,055 s each on 16 vCPUs (AMD EPYC, Intel Xeon).", "r²SCAN response to a field in VASP, 4 runs (100 atoms): 2,480 to 11,367 s each on 16 vCPUs (AMD EPYC, Intel Xeon).", "r²SCAN+rVV10 force constants in VASP, 2 runs (100 atoms): 712 to 726 s each on 16 vCPUs (AMD EPYC, Intel Xeon).", "r²SCAN+rVV10 elastic constants in VASP, 6 runs (100 atoms): 1,032 to 1,551 s each on 16 vCPUs (AMD EPYC, Intel Xeon).", "HSE06 levels in VASP, 4 runs (100 atoms): 237 to 320 s each on 16 vCPUs (AMD EPYC, Intel Xeon).", "r²SCAN optical spectrum in VASP, 4 runs (100 atoms): 794 to 1,422 s each on 16 vCPUs (AMD EPYC)."]}